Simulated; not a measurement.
{"formula": "Na3PuV2S6", "space_group": "C2/m", "property": "electric field gradients and quadrupole couplings", "method": {"name": "r²SCAN", "program": "dft", "known_error": "In our tests on 74 crystals, none a known magnet or with a U, 83 quadrupole couplings lay typically 10% from the measured ones, but small ones can be far off, and in four salts with nearly degenerate d orbitals Fe's Mössbauer splittings were mostly 1.6 to 3 times too large."}, "notes": ["The gradients are for atoms at rest. Vzz is the tensor's principal value of largest size. A coupling is the size of eQVzz/h, for the isotope's tabulated quadrupole moment Q (Stone, IAEA, INDC(NDS)-0833, 2021). A site's number counts its element's sites in the structure's order.", "Spin–orbit coupling is left out, which can move the gradients at and beside Pu. In our tests it moved some heavy elements' by next to nothing, and Bi's in Bi₂Se₃ by over half.", "The gradients are those of the magnetic state, whose order, uneven filling of the orbitals or slight distortion can give a site a gradient or an asymmetry that the structure's symmetry forbids. Where it makes a site's atoms differ, the largest is given. An NQR line leaves out the hyperfine field of that order, which would split it.", "The remaining notes are on the crystal's structure and ground state.", "A partly filled 5f shell has several states in r²SCAN, and a calculation can end in one that is up to 0.1 eV per atom above the lowest, with another gap and another ranking of the magnetic orders.", "r²SCAN puts the filled 5f levels of plutonium too high and the empty ones too low, so the real gap may be much wider than r²SCAN's.", "r²SCAN can choose the wrong magnetic order, or give one to a crystal that really has none."], "caution": "The crystal's structure or ground state is in some doubt; see the notes after the results.", "structure": {"cell": {"a": 6.404, "b": 11.161, "c": 6.942, "beta": 108.21}, "sites": [["Na", "2a", 0, 0, 0], ["Na", "4g", 0, 0.3375, 0], ["Pu", "2d", 0, 0.5, 0.5], ["V", "4h", 0, 0.1663, 0.5], ["S", "4i", 0.2152, 0, 0.7148], ["S", "8j", 0.2504, 0.1791, 0.2873]], "relaxed_in": "r²SCAN", "starting_structure": "a calculated one from the Alexandria database"}, "values": {"sites": {"Na1": {"Vzz_1e21_V_per_m2": -0.79, "asymmetry": 0.0, "Vzz_axis": "towards a neighbouring S", "isotope": "23Na", "quadrupole_coupling_size_MHz": 1.99, "highest_NQR_line_MHz": 0.996}, "Na2": {"Vzz_1e21_V_per_m2": -0.49, "asymmetry": 0.69, "Vzz_axis": "at 41° to its shortest bond (to S)", "isotope": "23Na", "quadrupole_coupling_size_MHz": 1.23, "highest_NQR_line_MHz": 0.662}, "Pu": {"Vzz_1e21_V_per_m2": null}, "V": {"Vzz_1e21_V_per_m2": -0.38, "asymmetry": 0.34, "isotope": "51V", "quadrupole_coupling_size_MHz": 0.474, "highest_NQR_line_MHz": 0.1}, "S1": {"Vzz_1e21_V_per_m2": -2.09, "asymmetry": 0.16, "isotope": "33S", "quadrupole_coupling_size_MHz": 3.5, "highest_NQR_line_MHz": 1.76}, "S2": {"Vzz_1e21_V_per_m2": -1.81, "asymmetry": 0.44, "isotope": "33S", "quadrupole_coupling_size_MHz": 3.03, "highest_NQR_line_MHz": 1.56}}}, "ground_state": {"method": "r²SCAN", "program": "dft", "energy_above_hull_meV_per_atom": 3, "magnetic_order": "ferromagnetic"}, "notes_on_the_results": {"notes": ["In 10²¹ V/m², Vzz comes out as +11.1 (asymmetry 0.13) at Pu. That isn't given as a value, since the f shell may be partly filled, and this calculation can't be relied on for which of its orbitals are filled.", "The remaining notes are on the crystal's structure and ground state.", "The ground state's moments on plutonium are the spins alone, without the orbital moments that spin–orbit coupling brings. The real moments on plutonium, and their order, may be quite different, or they may vanish."]}, "run_times": {"this_property": ["r²SCAN single point with electric field gradients (12 atoms, 8×8×8 k-mesh, spin-polarised): 3.3 min on 16 vCPUs (Intel Xeon)."]}}